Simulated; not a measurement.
{"formula": "Sc3IrIn3Sn2", "space_group": "P-62m", "property": "plasma frequency and Fermi velocity", "method": {"name": "r²SCAN", "program": "The DFT code and BoltzTraP2 26.3.1", "known_error": "In our tests on 28 metals, its plasma frequencies missed the measured ones by 13% in the median and were mostly too high, most of all in the magnets Fe and FeSn, at 1.7 and 2.6 times the measured."}, "notes": ["BoltzTraP2 interpolated the bands from 108 irreducible k-points. The sums over the Fermi surface are at 300 K, without spin–orbit coupling. The plasma frequency is Drude's, unscreened. All electrons are taken to have one mean free path λ, which isn't calculated. Correlations that make electrons heavier are left out."], "values": {"plasma_frequency_eV": 2.67, "rms_fermi_velocity_1e5_m_per_s": 4.48, "resistivity_times_mean_free_path_1e-16_ohm_m2": 32.0, "lowest_plasma_frequency_eV": 2.64, "highest_plasma_frequency_eV": 2.73, "resistivity_times_mean_free_path_along_best_axis_1e-16_ohm_m2": 26.3, "resistivity_times_mean_free_path_along_worst_axis_1e-16_ohm_m2": 35.8}, "structure": {"cell": {"a": 7.368, "c": 4.233}, "sites": [["Sc", "3f", 0.3808, 0, 0], ["Ir", "1a", 0, 0, 0], ["In", "3g", 0.7596, 0, 0.5], ["Sn", "2d", "1/3", "2/3", 0.5]], "relaxed_in": "r²SCAN", "starting_structure": "a calculated one from the Alexandria database"}, "ground_state": {"method": "r²SCAN", "program": "dft", "energy_above_hull_meV_per_atom": 22, "magnetic_order": "none"}, "notes_on_the_results": {"notes": ["The plasma frequency is 2.64 eV in the ab plane and 2.73 along c, with a root mean square of 2.67. On their own k-mesh, these sums have 0.30 states per eV and atom at the Fermi level.", "The resistivity times λ is 35.8 × 10⁻¹⁶ Ω m² in the ab plane and 26.3 along c, with a harmonic mean of 32.0."]}, "run_times": {"this_property": ["r²SCAN single point with band energies, 2 runs (9 atoms, 243 k-points): 24 s (bands at 48 k-points) and 37 s (bands at 108 k-points) on 4 vCPUs (AMD EPYC).", "r²SCAN single point with band energies (9 atoms, 243 k-points, bands at 320 k-points): 20 s on 16 vCPUs (AMD EPYC).", "BoltzTraP2, band interpolation and Boltzmann transport, 2 runs (9 atoms, 6 bands): 4 s (48 irreducible k-points) and 4 s (108 irreducible k-points) on 4 vCPUs (AMD EPYC).", "Together these used 9.9 vCPU-minutes."]}}